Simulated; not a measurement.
{"reaction": "ZnH(OH) → ZnH + OH", "what": "Loss of OH from hydrido(hydroxo)zinc as a radical, in the gas", "ligands": {"OH": "hydroxo"}, "about": "Each species is calculated as one uncharged molecule in vacuum, in its lowest form found, whatever its form in a real solid, liquid or vapour. Molecules are chosen to fill series, and some have never been made.", "series": ["Loss of OH from MH(OH) as a radical, in the gas", "Loss of X from ZnHX as a radical, in the gas", "Loss of OH from Zn(OH)Z as a radical, in the gas"], "method": {"program": "The DFT code, in Gaussian basis sets, with all electrons and scalar relativity (X2C).", "structures": "Shapes, conformers and spins were searched with the learned potential OrbMol-v2. The lowest few of each spin were then relaxed in PBE0-D3(BJ), which also gave the harmonic vibrations. That used x2c-TZVPPall on C and H, and the energies' basis on other atoms.", "energies": "Single points on those structures, each with a search for lower electronic states, in x2c-TZVPPall (quadruple zeta from K on) with added diffuse functions, and with no counterpoise correction. Open shells are unrestricted, and so is a singlet where that lowers it. Each species has the spin that is lowest in ωB97M-V, which is the main method. ωB97M(2) is a double hybrid.", "CCSD(T)": "On restricted Hartree–Fock orbitals, in x2c-TZVPPall, plus MP2's change on going to x2c-QZVPPall with added diffuse functions. Hf to Hg instead have cc-pwCVTZ-PP and cc-pwCVQZ-PP, with core potentials. The valence is correlated, with any shells just under it, and the rest is frozen. It isn't extrapolated to a complete basis.", "thermal_terms": "An ideal gas at 1 bar, of rigid rotors with PBE0-D3(BJ)'s unscaled harmonic vibrations. The entropy of modes under about 100 cm⁻¹ is damped by Grimme's formula. Only one conformer counts, so entropies and free energies of floppy molecules are rough. All the methods share these terms, and the spin–orbit shift.", "charges_and_bond_orders": "Intrinsic charges and spin populations come from the DFT code's own form of intrinsic atomic orbitals, and bond orders are Wiberg–Mayer indices in similar orbitals.", "spin_orbit_coupling": "Only degenerate radicals' first-order lowering is counted, from their PBE0 orbitals, or for a free atom from the DFT code's built-in PBE atom."}, "check_against_measurements": "This reaction counts as unchecked, as the check had too few cases like it. On 36 measured main-group bond enthalpies (nearly all to H, halogens or alkyls, and none of them to Ga or In), ωB97M-V is off by a mean of 10 kJ/mol (3.1%), and passes the marks that were set beforehand.", "check_of_the_search": "Of 139 random reactions that were searched again, with 2.5 times the effort and other random starts, 0 of 263 species and 2 of 32 saddles came out over 4 kJ/mol lower. The largest fall in a barrier was 41 kJ/mol (13%). The reaction enthalpies moved by a mean of 0.1 kJ/mol (0.04%). That leaves out 1 whose repeat hadn't ended.", "products_less_reactants": {"enthalpy_at_298_K_kJ_per_mol": {"ωB97M-V": 427.1, "PBE0-D3(BJ)": 411.4, "r²SCAN-D4": 417.8, "ωB97M(2)": 434.3, "CCSD(T)": 440.1}, "agreement": "The 5 values agree on its sign. They span 29 kJ/mol, or 7% of ωB97M-V's.", "its_parts_kJ_per_mol": {"ωB97M-V electronic energy": 440.0, "spin–orbit shift": -0.8, "PBE0-D3(BJ) zero-point energy": -18.2, "heating to 298 K": 6.2}, "PBE0-D3(BJ)_entropy_at_298_K_J_per_mol_K": 136, "ωB97M-V_Gibbs_energy_at_1_bar_kJ_per_mol": {"298 K": 386, "500 K": 359, "700 K": 331}, "D3(BJ)_dispersion's_part_of_PBE0's_value_kJ_per_mol": 1.7}, "the_broken_bond_in_PBE0-D3(BJ)": {"ligand": "OH", "distances_Å": {"Zn–O": 1.765}, "bond_order": 0.4, "relaxed_force_constant_N_per_m": 359, "ligand's_intrinsic_charge_e": -0.76, "ligand's_Bader_charge_e": -0.64, "electronic_energy_to_part_the_unrelaxed_fragments_kJ_per_mol": 429, "their_relaxation_afterwards_kJ_per_mol": {"the rest": -6, "the ligand": -1}}, "ceilings_on_the_rate": {"method": "A rough ceiling, as no path was searched: the equilibrium constant, times the rate at which the two products would rejoin if every collision of hard spheres 5 Å across did so, and at most kT/h. A barrier to rejoining, a change of spin or the need to line up makes the real rate lower, perhaps by powers of ten. It's the forward rate alone, in the high-pressure limit, so a small molecule at a reactor's pressure can be far slower, and a surface far faster. The rates aren't checked against measurements, and an error of 10 kJ/mol changes one 8-fold at 300 °C. The methods share their entropies, whose error can be tenfold too, and isn't in the spread.", "200 °C": {"log10_of_the_rate_per_s": {"ωB97M-V": -30.0, "PBE0-D3(BJ)": -28.3, "r²SCAN-D4": -29.0, "ωB97M(2)": -30.8, "CCSD(T)": -31.4}, "spread_across_methods_in_powers_of_ten": 3.2, "in_ωB97M-V": {"set_by": "the products' parting", "ΔH_kJ_per_mol": 428, "log10_of_the_prefactor_of_exp(−ΔH/RT)_per_s": 17.2}}, "300 °C": {"log10_of_the_rate_per_s": {"ωB97M-V": -21.8, "PBE0-D3(BJ)": -20.4, "r²SCAN-D4": -20.9, "ωB97M(2)": -22.4, "CCSD(T)": -23.0}, "spread_across_methods_in_powers_of_ten": 2.6, "in_ωB97M-V": {"set_by": "the products' parting", "ΔH_kJ_per_mol": 428, "log10_of_the_prefactor_of_exp(−ΔH/RT)_per_s": 17.2}}, "400 °C": {"log10_of_the_rate_per_s": {"ωB97M-V": -16.0, "PBE0-D3(BJ)": -14.8, "r²SCAN-D4": -15.3, "ωB97M(2)": -16.6, "CCSD(T)": -17.0}, "spread_across_methods_in_powers_of_ten": 2.2, "in_ωB97M-V": {"set_by": "the products' parting", "ΔH_kJ_per_mol": 428, "log10_of_the_prefactor_of_exp(−ΔH/RT)_per_s": 17.2}}}, "species": [{"species": "ZnH(OH)", "name": "hydrido(hydroxo)zinc", "formula": "H2OZn", "spin": "singlet", "starts_relaxed": {"by the learned potential": 24, "by DFT, until clearly higher": 3}, "in_PBE0-D3(BJ)": {"bonds_to_the_centre": [{"ligand": "H", "count": 1, "distances_Å": {"Zn–H": 1.496}, "bond_order": 0.68, "relaxed_force_constant_N_per_m": 244, "ligand's_intrinsic_charge_e": -0.44}, {"ligand": "OH", "count": 1, "distances_Å": {"Zn–O": 1.765}, "bond_order": 0.4, "relaxed_force_constant_N_per_m": 359, "ligand's_intrinsic_charge_e": -0.76}], "angles_degrees": {"H–Zn–O": [176]}, "centre's_charge_e": {"intrinsic": 1.2, "Bader": 0.94}, "dipole_moment_D": 1.47, "highest_filled_level_eV": -8.3, "orbital_gap_eV": 7.69, "zero_point_energy_kJ_per_mol": 50.2, "entropy_at_298_K_J_per_mol_K": 251, "strongest_harmonic_infrared_bands_[cm⁻¹,km/mol]": [[486, 65], [500, 57], [683, 96], [744, 53], [2044, 79]], "atoms_Å": "Zn 0.000 0.000 0.000; H -0.457 0.548 -1.314; O 0.541 -0.758 1.499; H 0.675 -0.186 2.254"}}, {"species": "ZnH", "name": "zinc monohydride", "formula": "HZn", "spin": "doublet", "⟨S²⟩_in_ωB97M-V": 0.756, "starts_relaxed": {"by the learned potential": 8, "by DFT, until clearly higher": 1}, "in_PBE0-D3(BJ)": {"bonds_to_the_centre": [{"ligand": "H", "count": 1, "distances_Å": {"Zn–H": 1.599}, "bond_order": 0.59, "relaxed_force_constant_N_per_m": 145, "ligand's_intrinsic_charge_e": -0.54}], "centre's_charge_e": {"intrinsic": 0.54, "Bader": 0.32}, "centre's_intrinsic_spin_population": 0.54, "dipole_moment_D": 0.49, "highest_filled_level_eV": -5.47, "orbital_gap_eV": 3.16, "zero_point_energy_kJ_per_mol": 9.4, "entropy_at_298_K_J_per_mol_K": 204, "strongest_harmonic_infrared_bands_[cm⁻¹,km/mol]": [[1575, 178]], "atoms_Å": "Zn 0.000 0.000 0.000; H -1.233 0.413 0.929"}}, {"species": "OH", "name": "hydroxyl radical", "formula": "HO", "smiles": "[OH]", "spin": "doublet", "⟨S²⟩_in_ωB97M-V": 0.753}], "run_times": ["search over shapes, conformers and spins, with the learned potential OrbMol-v2, 3 runs (2 to 4 atoms): 14 to 22 s each on 4 vCPUs (AMD EPYC, Intel Xeon).", "PBE0-D3(BJ) relaxations and vibrations, in the DFT code, 3 runs (2 to 4 atoms): 5 to 68 s each on 4 vCPUs (AMD EPYC).", "single points in four functionals, with PBE0's charges and bond orders, in the DFT code, 3 runs (2 to 4 atoms): 8 to 28 s each on 4 vCPUs (AMD EPYC).", "CCSD(T) in a triple-zeta basis, and MP2 in a quadruple-zeta one, in the DFT code, 3 runs (2 to 4 atoms): 3 to 15 s each on 4 vCPUs (AMD EPYC).", "PBE0-D3(BJ) single points of the two unrelaxed fragments, in the DFT code (2 atoms): 4 s on 4 vCPUs (AMD EPYC)."]}